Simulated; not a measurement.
{"formula": "MgPt2Si2", "space_group": "C2/m", "property": "electric field gradients and quadrupole couplings", "method": {"name": "r²SCAN", "program": "dft", "known_error": "These runs use's own PAW data, which differ from the ground state's."}, "notes": ["The gradients are for atoms at rest. Vzz is the tensor's principal value of largest size. A coupling is the size of eQVzz/h, for the isotope's tabulated quadrupole moment Q (Stone, IAEA, INDC(NDS)-0833, 2021).", "Spin–orbit coupling is left out, which can move the gradients at and beside Pt. In our tests it moved some heavy elements' by next to nothing, and Bi's in Bi₂Se₃ by over half.", "We haven't compared a gradient at Pt with measurement, so the known error doesn't cover it."], "caution": "Some of these results are doubtful; see the notes after them.", "structure": {"cell": {"a": 5.49, "b": 6.85, "c": 4.81, "beta": 114.37}, "sites": [["Mg", "2a", 0, 0, 0], ["Pt", "4h", 0, 0.2088, 0.5], ["Si", "4i", 0.3946, 0, 0.7254]], "relaxed_in": "r²SCAN", "starting_structure": "a calculated one from the Alexandria database"}, "values": {"sites": {"Mg": {"Vzz_1e21_V_per_m2": -2.86, "asymmetry": 0.28, "isotope": "25Mg", "quadrupole_coupling_size_MHz": 13.8, "highest_NQR_line_MHz": 4.06}, "Pt": {"Vzz_1e21_V_per_m2": 18.8, "asymmetry": 0.35, "Vzz_axis": "at 63° to its shortest bond (to Si)"}, "Si": {"Vzz_1e21_V_per_m2": 2.62, "asymmetry": 0.08}}}, "ground_state": {"method": "r²SCAN", "program": "dft", "energy_above_hull_meV_per_atom": 43, "magnetic_order": "none"}, "notes_on_the_results": {"notes": ["By Löwdin's projections in the DFT code, Pt's d orbitals hold 9.08 electrons, and dxy + dx²−y² − (dxz + dyz)/2 − dz² is −0.20, with z along the axis of Vzz. These counts move charge from anions to cations, so they compare only between sites with like neighbours, and to about 0.03 electron. A positive imbalance makes Vzz more positive, but uneven p orbitals, which aren't counted, often outweigh it.", "The gradient at Pt is what is left of large parts that cancel.", "At Mg and Si, a coarser mesh of k-points may change the gradient by up to a quarter, or by 0.04 × 10²¹ V/m² where it is small."]}, "run_times": {"this_property": ["r²SCAN single point with electric field gradients (5 atoms, 4,608 k-points): 80 s on 4 vCPUs (Intel Xeon).", "r²SCAN single point with electric field gradients on a coarser k-mesh as a check (5 atoms, 2,496 k-points): 49 s on 4 vCPUs (Intel Xeon).", "r²SCAN single point (5 atoms, 1,089 k-points): 19 s on 4 vCPUs (AMD EPYC).", "Together these used 9.9 vCPU-minutes."]}}